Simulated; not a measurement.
{"formula": "ScAgZnSn", "space_group": "Pmmm", "property": "plasma frequency and Fermi velocity", "method": {"name": "r²SCAN", "program": "The DFT code and BoltzTraP2 26.3.1", "known_error": "In our tests on 28 metals, its plasma frequencies missed the measured ones by 13% in the median and were mostly too high, most of all in the magnets Fe and FeSn, at 1.7 and 2.6 times the measured."}, "notes": ["BoltzTraP2 interpolated the bands from 432 irreducible k-points. The sums over the Fermi surface are at 300 K, without spin–orbit coupling. The plasma frequency is Drude's, unscreened. All electrons are taken to have one mean free path λ, which isn't calculated. Correlations that make electrons heavier are left out.", "The remaining notes are on the crystal's structure and ground state.", "r²SCAN puts grey tin, the reference for Sn, about 0.1 eV per atom too far below white tin, the metal (against the real difference in Mehl et al., arXiv:2010.07168). So a metal's formation energy can be about 0.1 eV too high for each Sn atom, as our fit to measured intermetallics also finds, with a wide scatter. That changes its energy above the hull only where elemental Sn is a competing phase."], "values": {"plasma_frequency_eV": 5.7, "rms_fermi_velocity_1e5_m_per_s": 7.11, "resistivity_times_mean_free_path_1e-16_ohm_m2": 11.5, "lowest_plasma_frequency_eV": 5.42, "highest_plasma_frequency_eV": 6.01, "resistivity_times_mean_free_path_along_best_axis_1e-16_ohm_m2": 9.87, "resistivity_times_mean_free_path_along_worst_axis_1e-16_ohm_m2": 13.4}, "structure": {"cell": {"a": 4.213, "b": 4.157, "c": 4.38}, "sites": [["Sc", "1a", 0, 0, 0], ["Ag", "1g", 0, 0.5, 0.5], ["Zn", "1d", 0.5, 0, 0.5], ["Sn", "1f", 0.5, 0.5, 0]], "relaxed_in": "r²SCAN", "starting_structure": "a calculated one from the Alexandria database"}, "ground_state": {"method": "r²SCAN", "program": "dft", "energy_above_hull_meV_per_atom": 66, "magnetic_order": "none"}, "notes_on_the_results": {"notes": ["The plasma frequency is 6.01 eV along c, 5.66 along b and 5.42 along a, with a root mean square of 5.70. On their own k-mesh, these sums have 0.47 states per eV and atom at the Fermi level.", "The resistivity times λ is 9.87 × 10⁻¹⁶ Ω m² along c, 11.9 along b and 13.4 along a, with a harmonic mean of 11.5."]}, "run_times": {"this_property": ["r²SCAN single point with band energies, 3 runs (4 atoms, 588 k-points): from 10 s (bands at 164 k-points) to 15 s (bands at 320 k-points) on 4 vCPUs (AMD EPYC), summing to 40 s.", "BoltzTraP2, band interpolation and Boltzmann transport, 2 runs (4 atoms, 5 bands): 9 s (164 irreducible k-points) and 10 s (432 irreducible k-points) on 4 vCPUs (AMD EPYC).", "Together these used 3.9 vCPU-minutes."]}}